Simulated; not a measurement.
{"formula": "LaFeO3", "space_group": "Pnma", "property": "a U for most anions' p and metals' d shells, and the gap", "method": {"name": "ACBN0, starting from the crystal as relaxed in r²SCAN+U (U = 2.5 eV on Fe)", "program": "Octopus 16.4; Quantum ESPRESSO 7.5", "run_in": "PBEsol+U by ACBN0", "as_run": ["Octopus calculated a U, less its J, for each shell below, from its own orbitals and occupations by ACBN0, self-consistently in PBEsol, starting from the ground state's magnetic order, without spin–orbit coupling and with no atom moved."], "by_quantity": ["band gap: PBEsol with ACBN0's U's"], "in_general": "ACBN0 gives most anions' p shells and most metals' filled or filling d shells a U, from their Hartree–Fock energy, self-consistently in PBEsol without spin–orbit coupling. Its orbitals aren't orthogonalised, which can change gaps by 1 eV. A magnet starts from its ground state's order, and its orbitals' states aren't searched. On 67 crystals, four magnetic, our tests missed measured gaps by 0.5 eV on average, and by up to 2.4. Octopus calculates the U's and the bands, and Quantum ESPRESSO checks the gap with the same U's. Our own scripts read the gaps from them."}, "notes": ["Octopus calculated a U, less its J, for each shell below, from its own orbitals and occupations by ACBN0, self-consistently in PBEsol, starting from the ground state's magnetic order, without spin–orbit coupling and with no atom moved.", "The band edges were sought on the k-mesh, and at the ground state's own edges and nearest valleys."], "structure": {"cell": {"a": 5.588, "b": 7.869, "c": 5.557}, "sites": [["La", "4c", 0.0328, 0.25, 0.4928], ["Fe", "4a", 0, 0, 0], ["O", "4c", 0.4838, 0.25, 0.5769], ["O", "8d", 0.2154, 0.541, 0.716]], "relaxed_in": "r²SCAN+U (U = 2.5 eV on Fe)", "starting_structure": "a measured one from the Crystallography Open Database"}, "values": {"band_gap_by_ACBN0_in_eV": 2.43, "mean_U_of_the_most_electronegative_anion's_p_shell_by_ACBN0_in_eV": 5.7}, "notes_on_the_results": {"notes": ["Hubbard U: Fe 3d 3.08, O1 2p 5.61 and O2 2p 5.68 eV. No other shell gets one. A state counts towards a U by its share on that shell, so the U is smaller, often by half, where the shell's band mixes with another.", "Band gap: those U's give 2.43 eV (Quantum ESPRESSO, which checks it, gives 2.49 eV). In plain PBEsol, on the same structure, the gap is 0.73 eV.", "Moments in those shells, with the ground state's in atomic spheres after them: Fe 3d 3.84 (3.93) μB."]}, "run_times": {"this_calculation": ["Octopus, PBEsol ACBN0 self-consistent DFT+U ground state with a second run without U (20 atoms, 32 k-points, 34×34×46 real-space grid, spin-polarised): 2.9 h on 32 vCPUs (Intel Xeon)."]}}